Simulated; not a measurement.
{"material": "Mo₅Si₃ on c-BN(001)", "family": "contacts to nitride semiconductors", "design": {"semiconductor": "c-BN", "face": "(001)", "contact": "Mo5Si3"}, "name": "Mo₅Si₃ on c-BN(001)", "semiconductor": "c-BN", "semiconductor_face": "(001)", "contact": "Mo5Si3", "contact_structure": "relaxed from COD 1537674", "contact_space_group": "I4/mcm", "spin": "none, so any magnetic order is left out", "terminating_element": null, "segregated_element": null, "method": "Periodic cells of alternating semiconductor and contact, each with two interfaces and its own orientation of the contact, which takes the strain. The learned potential PET-MAD chose each cell's endings and arrangement. Our DFT code then relaxed all but the semiconductor's middle in r²SCAN (PAW, 480 eV). A barrier joins r²SCAN's Fermi level to the bulk's HSE06 band edges through the electrostatic potential in that middle, with spin–orbit coupling in the valence edge. It and the interface energy are means of the cell's two interfaces. The interface energy is against the bulk semiconductor and the strained contact, whose strain energy is the learned potential's, at the chemical potentials given, which are in the middle of any range that is left free, and against the pure element for any added atoms. That with no reservoir has each cell at the potentials that favour it least, of those that the two crystals allow. A relaxation has settled once its forces are under 0.12 eV/Å and the next step promises under 0.03 eV, or once they are under 0.35 eV/Å and two steps have gained under 0.03 eV.", "check_against_measurements": {"summary": "This method failed its comparison with measurements on such contacts. Against published electron barriers of 13 contacts on GaN and AlN, it was 1.16 eV off (root mean square), though studies of n-type and p-type layers differ by more than that among themselves. Within one study, the difference between two contacts was 1.00 eV off, which is worse than the 0.42 eV of predicting none. AlGaN₂, BN, most compounds and interface energies are unchecked. That comparison came before the search was made to favour stoichiometric faces, and a rerun of most of its cases was still worse than predicting none. The calculated gaps of GaN and AlN are 3.15 and 5.61 eV, against a measured 3.43 (Liu et al., MRS Proceedings) and 6.02 (Physical Review B 82, 075208, 2010). So these values are this method's, and aren't known to be a real contact's.", "properties": {}}, "notes": ["with one cell, the barrier is that of the arrangement found, and another search could give a different one", "every interface is clean and at 0 K; the search lets the outer 3 to 4 Å of each crystal mix, which for a reactive metal can take up most or all of the contact, as that may be only 11 Å thick", "the search is short and can miss the lowest arrangement, and the barriers have no image lowering or band bending", "the k-mesh is shifted to leave out the zone's centre, so states at a band's very edge aren't sampled; a negative barrier means that the Fermi level lies in the band, and its size is rough", "VASP supplied the band edges' small steps from the k-mesh to the true extrema, and the spin–orbit shift", "in choosing the cells, any more or less N than a stoichiometric face has was priced at whichever end of the semiconductor's range of chemical potentials favours it least"], "electron_barrier_eV": 3.06, "hole_barrier_eV": 2.72, "hse06_band_gap_eV": 5.78, "interface_energy_J_per_m2": 4.16, "interface_energy_with_no_reservoir_J_per_m2": 4.39, "values_are": "means over the cells", "cells_without_a_result": 0, "barrier_standard_error_eV": 0.36, "barrier_standard_error_is": "from the difference between a cell's two interfaces", "chemical_potentials_against_the_elements_eV": {"B": -1.32, "N": -1.32, "Mo": -0.32, "Si": -0.53}, "cells": [{"contact_face": "(101)", "contact_strains_percent": [6.0, -5.5], "area_angstrom2": 52.2, "formula": "B80Mo29N81Si17", "electron_barrier_eV": 3.06, "hole_barrier_eV": 2.72, "interface_energy_J_per_m2": 4.16, "rough_electron_barriers_at_the_semiconductors_upper_and_lower_faces_from_the_field_in_its_middle_eV": [2.69, 3.42], "k_mesh": [4, 4, 1], "largest_force_eV_per_angstrom": 0.286, "relaxation_settled": true, "thickest_mixed_layer_angstrom": 0.0, "contact_atoms": 46, "contact_atoms_over_3.6_angstrom_from_the_semiconductors": 27, "structure_from_the_learned_potential": {"lattice_angstrom": [[5.11, 5.11, 0.0], [-5.11, 5.11, 0.0], [-0.907, -3.564, 31.376]], "species": ["Mo", "Si", "Mo", "Mo", "Si", "Mo", "Mo", "Mo", "Si", "Si", "Mo", "Mo", "Mo", "Si", "N", "N", "N", "N", "N", "B", "B", "B", "B", "B", "B", "B", "B", "N", "N", "N", "N", "N", "N", "N", "N", "B", "B", "B", "B", "B", "B", "B", "B", "N", "N", "N", "N", "N", "N", "N", "N", "B", "B", "B", "B", "B", "B", "B", "B", "N", "N", "N", "N", "N", "N", "N", "N", "B", "B", "B", "B", "B", "B", "B", "B", "N", "N", "N", "N", "N", "N", "N", "N", "B", "B", "B", "B", "B", "B", "B", "B", "N", "N", "N", "N", "N", "N", "N", "N", "B", "B", "B", "B", "B", "B", "B", "B", "N", "N", "N", "N", "N", "N", "N", "N", "B", "B", "B", "B", "B", "B", "B", "B", "N", "N", "N", "N", "N", "N", "N", "N", "B", "B", "B", "B", "B", "B", "B", "B", "N", "N", "N", "N", "N", "N", "N", "N", "B", "B", "B", "B", "B", "B", "B", "B", "N", "N", "N", "N", "N", "N", "N", "N", "B", "B", "B", "B", "B", "B", "B", "B", "N", "N", "N", "N", "Si", "Mo", "Mo", "Mo", "Mo", "Si", "Mo", "Si", "Mo", "Mo", "Si", "Mo", "Si", "Mo", "Mo", "Si", "Mo", "Mo", "Si", "Mo", "Si", "Mo", "Mo", "Si", "Mo", "Mo", "Si", "Mo", "Si", "Mo", "Mo", "Si"], "cartesian_positions_angstrom": [[0.126, 7.936, -11.967], [4.456, 5.2, -11.831], [0.223, 2.401, -11.727], [-0.526, 5.153, -11.665], [-2.352, 6.911, -11.443], [2.19, 6.27, -11.124], [-3.719, 4.918, -10.329], [3.648, 3.739, -9.866], [1.174, 4.411, -9.741], [-0.919, 1.046, -9.522], [-1.295, 3.431, -9.508], [-0.507, 6.351, -9.366], [1.404, 2.049, -9.115], [1.409, 7.843, -9.081], [-1.837, 7.576, -8.362], [3.819, 5.12, -8.13], [1.165, 5.215, -8.122], [-3.819, 5.262, -8.123], [-1.279, 4.976, -8.035], [2.513, 5.179, -7.316], [-5.108, 5.112, -7.278], [-2.565, 5.122, -7.242], [-0.012, 5.062, -7.202], [0.2, 2.531, -7.2], [2.258, 7.711, -7.131], [2.512, 2.547, -7.126], [0.384, 7.655, -7.081], [-0.003, 8.934, -6.353], [2.555, 6.414, -6.341], [2.528, 3.859, -6.336], [-0.014, 1.282, -6.33], [0.01, 3.789, -6.313], [-2.578, 3.855, -6.302], [0.007, 6.386, -6.304], [-2.55, 6.386, -6.276], [3.826, 3.834, -5.437], [-1.279, 1.293, -5.428], [-1.284, 3.819, -5.416], [1.282, 3.829, -5.399], [-1.27, 6.402, -5.397], [-3.831, 6.385, -5.395], [1.287, 6.373, -5.389], [-3.837, 3.85, -5.383], [3.834, 5.112, -4.536], [-1.27, 5.106, -4.519], [-1.28, 2.557, -4.518], [-1.273, 7.679, -4.513], [1.285, 5.106, -4.506], [1.287, 2.554, -4.507], [1.275, 7.662, -4.506], [-3.844, 5.115, -4.504], [5.106, 5.112, -3.605], [0.004, 2.554, -3.609], [-2.554, 2.556, -3.605], [-2.554, 5.11, -3.605], [2.56, 2.556, -3.602], [2.564, 5.107, -3.606], [0.001, 5.11, -3.604], [0.003, 7.666, -3.6], [0.0, 1.278, -2.71], [0.0, 3.832, -2.71], [-2.555, 3.832, -2.71], [-2.555, 6.387, -2.71], [2.555, 3.832, -2.71], [2.555, 6.387, -2.71], [0.0, 6.387, -2.71], [0.0, 8.942, -2.71], [-3.832, 3.832, -1.807], [1.278, 1.278, -1.807], [3.832, 6.387, -1.807], [-1.278, 3.832, -1.807], [-1.278, 6.387, -1.807], [3.832, 3.832, -1.807], [1.278, 3.832, -1.807], [1.278, 6.387, -1.807], [-3.832, 5.11, -0.903], [1.278, 2.555, -0.903], [-1.278, 2.555, -0.903], [-1.278, 5.11, -0.903], [-1.278, 7.665, -0.903], [3.832, 5.11, -0.903], [1.278, 5.11, -0.903], [1.278, 7.665, -0.903], [-2.555, 2.555, 0.0], [-2.555, 5.11, 0.0], [5.11, 5.11, 0.0], [0.0, 2.555, 0.0], [0.0, 5.11, 0.0], [0.0, 7.665, 0.0], [2.555, 2.555, 0.0], [2.555, 5.11, 0.0], [-2.555, 3.832, 0.903], [-2.555, 6.387, 0.903], [0.0, 1.278, 0.903], [0.0, 3.832, 0.903], [0.0, 6.387, 0.903], [0.0, 8.942, 0.903], [2.555, 3.832, 0.903], [2.555, 6.387, 0.903], [3.832, 6.387, 1.807], [-1.278, 3.832, 1.807], [-3.832, 3.832, 1.807], [1.278, 1.278, 1.807], [1.278, 3.832, 1.807], [1.278, 6.387, 1.807], [-1.278, 6.387, 1.807], [3.832, 3.832, 1.807], [-1.278, 2.555, 2.71], [-1.278, 5.11, 2.71], [-3.832, 5.11, 2.71], [1.278, 2.555, 2.71], [1.278, 5.11, 2.71], [1.278, 7.665, 2.71], [-1.278, 7.665, 2.71], [3.832, 5.11, 2.71], [5.11, 5.114, 3.606], [-0.0, 2.553, 3.602], [2.556, 7.666, 3.601], [-2.555, 5.113, 3.604], [2.555, 2.555, 3.602], [2.556, 5.111, 3.603], [0.002, 5.103, 3.602], [0.002, 7.66, 3.602], [-2.558, 3.832, 4.507], [-2.548, 6.392, 4.508], [2.551, 6.389, 4.506], [-0.002, 3.826, 4.513], [-0.003, 6.381, 4.507], [2.557, 3.831, 4.507], [-0.001, 1.284, 4.514], [-0.005, 8.938, 4.506], [-3.836, 3.83, 5.392], [-1.285, 3.826, 5.397], [-1.286, 1.284, 5.395], [-3.824, 6.4, 5.394], [-1.274, 6.391, 5.399], [1.277, 6.383, 5.393], [1.283, 3.82, 5.397], [3.831, 3.83, 5.396], [-3.825, 5.12, 6.282], [3.835, 5.113, 6.3], [-1.278, 5.111, 6.305], [-1.297, 2.555, 6.308], [1.27, 7.657, 6.311], [1.284, 5.1, 6.308], [-1.281, 7.664, 6.314], [1.284, 2.556, 6.32], [0.006, 5.072, 7.166], [0.017, 0.017, 7.16], [-2.567, 5.114, 7.178], [2.564, 5.071, 7.18], [-0.017, 2.552, 7.185], [-0.01, 7.673, 7.203], [2.54, 7.67, 7.208], [-2.537, 7.658, 7.233], [0.026, 8.966, 8.073], [-0.021, 1.298, 8.079], [0.002, 3.809, 8.086], [-2.562, 3.838, 8.132], [-2.56, 6.355, 8.121], [2.538, 6.381, 8.132], [-0.008, 6.398, 8.139], [2.59, 3.844, 8.158], [1.252, 6.164, 8.889], [-1.262, 4.075, 8.929], [3.832, 6.201, 8.935], [-3.844, 4.002, 8.967], [-1.291, 6.053, 8.972], [3.929, 4.018, 8.996], [1.27, 3.796, 9.04], [1.241, 1.301, 9.056], [-4.025, 5.152, 9.86], [1.122, 5.103, 9.875], [1.321, 2.555, 9.92], [-0.804, 8.536, 10.312], [-1.688, 2.615, 10.725], [4.282, 5.378, 10.906], [-2.066, 7.169, 10.917], [-0.828, 4.954, 10.949], [1.212, 8.865, 11.445], [1.752, 4.815, 11.518], [0.653, 2.588, 12.093], [0.184, 6.863, 12.626], [2.828, 6.48, 12.971], [3.542, 3.606, 12.93], [-1.559, 3.675, 12.987], [-2.342, 5.981, 13.228], [0.214, 0.454, 13.337], [0.694, 4.778, 13.845], [1.253, 8.643, 14.404], [1.869, 2.774, 14.785], [-0.715, 2.314, 15.117], [3.571, 4.666, 15.178], [-1.57, 4.642, 15.228], [-0.716, 7.024, 15.317], [1.874, 6.568, 15.59], [-3.864, 5.806, 15.962], [0.77, 4.546, 16.624], [0.151, 8.901, 16.994], [-2.332, 3.32, 17.301], [3.548, 5.69, 17.423], [-1.541, 5.708, 17.374], [2.728, 2.955, 17.494], [0.158, 2.456, 17.784], [0.769, 6.805, 18.127], [-3.841, 5.528, 18.804], [1.883, 4.87, 19.303]]}, "structure_relaxed_in_r2scan": {"lattice_angstrom": [[5.11, 5.11, 0.0], [-5.11, 5.11, 0.0], [-0.802, -3.507, 31.401]], "species": ["Mo", "Si", "Mo", "Mo", "Si", "Mo", "Mo", "Mo", "Si", "Si", "Mo", "Mo", "Mo", "Si", "N", "N", "N", "N", "N", "B", "B", "B", "B", "B", "B", "B", "B", "N", "N", "N", "N", "N", "N", "N", "N", "B", "B", "B", "B", "B", "B", "B", "B", "N", "N", "N", "N", "N", "N", "N", "N", "B", "B", "B", "B", "B", "B", "B", "B", "N", "N", "N", "N", "N", "N", "N", "N", "B", "B", "B", "B", "B", "B", "B", "B", "N", "N", "N", "N", "N", "N", "N", "N", "B", "B", "B", "B", "B", "B", "B", "B", "N", "N", "N", "N", "N", "N", "N", "N", "B", "B", "B", "B", "B", "B", "B", "B", "N", "N", "N", "N", "N", "N", "N", "N", "B", "B", "B", "B", "B", "B", "B", "B", "N", "N", "N", "N", "N", "N", "N", "N", "B", "B", "B", "B", "B", "B", "B", "B", "N", "N", "N", "N", "N", "N", "N", "N", "B", "B", "B", "B", "B", "B", "B", "B", "N", "N", "N", "N", "N", "N", "N", "N", "B", "B", "B", "B", "B", "B", "B", "B", "N", "N", "N", "N", "Si", "Mo", "Mo", "Mo", "Mo", "Si", "Mo", "Si", "Mo", "Mo", "Si", "Mo", "Si", "Mo", "Mo", "Si", "Mo", "Mo", "Si", "Mo", "Si", "Mo", "Mo", "Si", "Mo", "Mo", "Si", "Mo", "Si", "Mo", "Mo", "Si"], "cartesian_positions_angstrom": [[0.067, 7.942, -11.99], [4.402, 5.221, -11.826], [0.175, 2.406, -11.755], [-0.635, 5.159, -11.637], [-2.402, 6.919, -11.418], [2.138, 6.284, -11.167], [-3.795, 4.996, -10.319], [3.635, 3.746, -9.859], [1.155, 4.446, -9.778], [-0.973, 1.058, -9.516], [-1.345, 3.42, -9.533], [-0.553, 6.388, -9.321], [1.372, 2.082, -9.115], [1.357, 7.918, -9.045], [-1.886, 7.567, -8.339], [3.823, 5.12, -8.129], [1.177, 5.17, -8.127], [-3.82, 5.254, -8.115], [-1.277, 4.98, -8.042], [2.518, 5.169, -7.322], [-5.097, 5.115, -7.283], [-2.559, 5.121, -7.252], [-0.005, 5.041, -7.213], [0.216, 2.533, -7.174], [2.356, 7.719, -7.186], [2.492, 2.549, -7.106], [0.328, 7.637, -7.139], [0.003, 8.917, -6.37], [2.554, 6.421, -6.357], [2.535, 3.861, -6.331], [-0.006, 1.28, -6.326], [0.018, 3.785, -6.302], [-2.571, 3.839, -6.314], [0.016, 6.386, -6.315], [-2.543, 6.381, -6.273], [3.831, 3.831, -5.446], [-1.278, 1.295, -5.442], [-1.277, 3.811, -5.426], [1.287, 3.841, -5.406], [-1.263, 6.394, -5.41], [-3.826, 6.376, -5.4], [1.29, 6.38, -5.412], [-3.833, 3.842, -5.413], [3.834, 5.113, -4.534], [-1.263, 5.102, -4.517], [-1.279, 2.553, -4.508], [-1.272, 7.669, -4.514], [1.29, 5.115, -4.51], [1.283, 2.556, -4.508], [1.283, 7.667, -4.513], [-3.837, 5.104, -4.508], [5.108, 5.11, -3.617], [0.006, 2.554, -3.613], [-2.553, 2.554, -3.611], [-2.547, 5.108, -3.614], [2.558, 2.556, -3.613], [2.563, 5.109, -3.616], [0.009, 5.109, -3.614], [0.006, 7.668, -3.615], [0.0, 1.278, -2.71], [0.0, 3.832, -2.71], [-2.555, 3.832, -2.71], [-2.555, 6.387, -2.71], [2.555, 3.832, -2.71], [2.555, 6.387, -2.71], [0.0, 6.387, -2.71], [0.0, 8.942, -2.71], [-3.832, 3.832, -1.807], [1.278, 1.278, -1.807], [3.832, 6.387, -1.807], [-1.278, 3.832, -1.807], [-1.278, 6.387, -1.807], [3.832, 3.832, -1.807], [1.278, 3.832, -1.807], [1.278, 6.387, -1.807], [-3.832, 5.11, -0.903], [1.278, 2.555, -0.903], [-1.278, 2.555, -0.903], [-1.278, 5.11, -0.903], [-1.278, 7.665, -0.903], [3.832, 5.11, -0.903], [1.278, 5.11, -0.903], [1.278, 7.665, -0.903], [-2.555, 2.555, 0.0], [-2.555, 5.11, 0.0], [5.11, 5.11, 0.0], [0.0, 2.555, 0.0], [0.0, 5.11, 0.0], [0.0, 7.665, 0.0], [2.555, 2.555, 0.0], [2.555, 5.11, 0.0], [-2.555, 3.832, 0.903], [-2.555, 6.387, 0.903], [0.0, 1.278, 0.903], [0.0, 3.832, 0.903], [0.0, 6.387, 0.903], [0.0, 8.942, 0.903], [2.555, 3.832, 0.903], [2.555, 6.387, 0.903], [3.832, 6.387, 1.807], [-1.278, 3.832, 1.807], [-3.832, 3.832, 1.807], [1.278, 1.278, 1.807], [1.278, 3.832, 1.807], [1.278, 6.387, 1.807], [-1.278, 6.387, 1.807], [3.832, 3.832, 1.807], [-1.278, 2.555, 2.71], [-1.278, 5.11, 2.71], [-3.832, 5.11, 2.71], [1.278, 2.555, 2.71], [1.278, 5.11, 2.71], [1.278, 7.665, 2.71], [-1.278, 7.665, 2.71], [3.832, 5.11, 2.71], [5.109, 5.111, 3.613], [-0.001, 2.563, 3.61], [2.554, 7.667, 3.609], [-2.555, 5.11, 3.61], [2.556, 2.558, 3.609], [2.555, 5.104, 3.61], [0.001, 5.112, 3.613], [0.0, 7.667, 3.61], [-2.553, 3.833, 4.516], [-2.551, 6.392, 4.511], [2.555, 6.386, 4.51], [-0.001, 3.834, 4.52], [0.008, 6.391, 4.519], [2.554, 3.829, 4.52], [-0.001, 1.287, 4.513], [-0.002, 8.94, 4.52], [-3.833, 3.834, 5.41], [-1.281, 3.832, 5.418], [-1.284, 1.283, 5.413], [-3.827, 6.4, 5.411], [-1.273, 6.386, 5.415], [1.286, 6.389, 5.418], [1.281, 3.827, 5.419], [3.83, 3.828, 5.419], [-3.834, 5.12, 6.296], [3.828, 5.112, 6.318], [-1.278, 5.112, 6.322], [-1.295, 2.557, 6.324], [1.276, 7.666, 6.327], [1.286, 5.105, 6.324], [-1.269, 7.66, 6.328], [1.289, 2.559, 6.332], [0.01, 5.083, 7.2], [0.009, 0.023, 7.19], [-2.574, 5.126, 7.202], [2.56, 5.082, 7.22], [-0.011, 2.553, 7.218], [-0.003, 7.668, 7.231], [2.541, 7.678, 7.239], [-2.528, 7.652, 7.258], [0.023, 8.959, 8.093], [-0.025, 1.295, 8.104], [0.003, 3.82, 8.101], [-2.569, 3.856, 8.133], [-2.562, 6.364, 8.136], [2.53, 6.39, 8.156], [-0.011, 6.399, 8.162], [2.599, 3.834, 8.178], [1.247, 6.184, 8.931], [-1.271, 4.023, 8.977], [3.826, 6.262, 8.981], [-3.846, 4.006, 8.982], [-1.298, 6.057, 8.994], [3.937, 3.996, 9.033], [1.269, 3.788, 9.071], [1.231, 1.292, 9.094], [-4.002, 5.141, 9.893], [1.141, 5.109, 9.909], [1.313, 2.545, 9.947], [-0.782, 8.541, 10.372], [-1.64, 2.672, 10.682], [4.29, 5.406, 10.947], [-2.067, 7.193, 10.92], [-0.83, 5.032, 10.98], [1.323, 8.976, 11.536], [1.792, 4.863, 11.524], [0.635, 2.622, 12.149], [0.229, 6.965, 12.678], [2.828, 6.548, 12.987], [3.545, 3.676, 12.926], [-1.531, 3.726, 12.991], [-2.264, 6.056, 13.281], [0.246, 0.504, 13.391], [0.711, 4.844, 13.822], [1.329, 8.701, 14.475], [1.909, 2.856, 14.8], [-0.664, 2.375, 15.142], [3.601, 4.724, 15.176], [-1.514, 4.704, 15.254], [-0.648, 7.092, 15.354], [1.924, 6.59, 15.603], [-3.815, 5.901, 16.008], [0.786, 4.59, 16.67], [0.179, 8.992, 17.0], [-2.328, 3.381, 17.316], [3.596, 5.73, 17.459], [-1.517, 5.779, 17.402], [2.72, 3.015, 17.497], [0.158, 2.487, 17.812], [0.799, 6.9, 18.097], [-3.79, 5.576, 18.858], [1.898, 4.967, 19.324]]}}], "notes_on_the_results": {"notes": ["the search could add or remove atoms at the chemical potentials given, as if from a reservoir, and the interface energy includes what that gained; had the two crystals been their only source, with pure elements left over, the same cells would give 4.39 J/m², or less if those elements reacted in turn"]}, "run_times": ["structure search with the learned potential PET-MAD, 2 runs (192 to 207 atoms): 785 to 828 s each on 16 vCPUs (AMD EPYC).", "r²SCAN relaxation in our DFT code (207 atoms): 1,076 s on 16 vCPUs (Intel Xeon).", "r²SCAN single point in our DFT code (207 atoms): 674 s on 16 vCPUs (Intel Xeon)."]}